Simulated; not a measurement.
{"formula": "CuZn3InS5", "space_group": "P1", "property": "surface energy and band edges", "of": {"face": "(0 1 0)", "terminations": ["ZnS, with S at 0.30 Å beneath it as cut", "InS, with CuS at 0.41 Å beneath it as cut"]}, "method": {"name": "r²SCAN on a slab", "program": "dft"}, "notes": ["The cut breaks 4.7 Zn–S (2.34 to 2.36 Å), 3.1 Cu–S (2.30 to 2.31 Å) and 1.6 In–S (2.50 Å) bonds per nm², for the two new faces together.", "The slab's two sides differ, so its energy and stress are their means, and any pair of numbers is in the order of the terminations.", "The slab is bare and stoichiometric. A learned potential (PET-OMat) chose its cut.", "The remaining notes are on the crystal's structure and ground state.", "r²SCAN puts Cu's and Ag's filled d levels too high, so such a compound's gap is typically 0.6 to 1.1 eV too narrow, and can close."], "caution": "Some of these results are doubtful; see the notes after them.", "structure": {"cell": {"a": 6.321, "b": 6.658, "c": 10.172, "alpha": 109.11, "beta": 90.02, "gamma": 89.97}, "sites": [["Cu", "1a", 0, 0, 0], ["Cu", "1a", 0.4993, 0.8712, 0.3973], ["Zn", "1a", 0.0033, 0.2028, 0.4015], ["Zn", "1a", 0.4972, 0.265, 0.2067], ["Zn", "1a", 0.496, 0.4629, 0.5892], ["Zn", "1a", 0.4987, 0.6697, 0.0017], ["Zn", "1a", 0.9903, 0.4022, 0.7944], ["Zn", "1a", 0.9972, 0.7995, 0.598], ["In", "1a", 0.499, 0.0616, 0.7994], ["In", "1a", 0.9978, 0.5984, 0.1997], ["S", "1a", 0.3627, 0.9988, 0.0099], ["S", "1a", 0.3657, 0.4143, 0.7971], ["S", "1a", 0.3674, 0.7907, 0.5868], ["S", "1a", 0.3694, 0.1957, 0.3999], ["S", "1a", 0.3907, 0.6001, 0.2006], ["S", "1a", 0.8624, 0.88, 0.4077], ["S", "1a", 0.8675, 0.2478, 0.1984], ["S", "1a", 0.8677, 0.6714, 0.9895], ["S", "1a", 0.8672, 0.4698, 0.5974], ["S", "1a", 0.8913, 0.0678, 0.8014]], "relaxed_in": "r²SCAN", "starting_structure": "a calculated one from the Materials Project", "slab": {"atoms": 60, "thickness_A": 18.9, "surface_cell": {"a": 6.32, "b": 10.17, "gamma": 90.0}}}, "values": {"mean_surface_energy_J_per_m2": null, "ionisation_energy_eV": null, "electron_affinity_eV": null}, "ground_state": {"method": "r²SCAN", "program": "dft", "energy_above_hull_meV_per_atom": 11, "magnetic_order": "none"}, "notes_on_the_results": {"notes": ["As cut, the slab has an electric field inside, from a polar cut or from charge that passes between its sides, and it wasn't relaxed. Another termination of this face needn't have one. Such a field tilts a slab's levels, and makes its energy depend on its thickness. So its figures are unreliable, and none is given as a value."], "on_the_method": {"known_error": "None applies, since it gives no value."}}, "run_times": {"this_property": ["The learned potential PET-OMat, first guess at the structure, which DFT may not use (20 atoms): 6 s on 4 vCPUs (AMD EPYC).", "The learned potential PET-OMat, screening and relaxations of candidate slabs, 6 runs (at most 128 atoms): from 62 s (1 face) to 9.1 min (19 faces) on 16 vCPUs (AMD EPYC), summing to 19 min.", "r²SCAN single point, 32 runs: from 17 s (20 atoms, 48 k-points) to 15 min (100 atoms, 36 k-points, cell with vacuum) on 16 vCPUs (Intel Xeon), summing to 1.8 h.", "r²SCAN single point, 2 runs (20 atoms, 32 k-points): 30 to 31 s each on 4 vCPUs (Intel Xeon 6975P-C).", "r²SCAN single point (20 atoms, 120 k-points): 34 s on 16 vCPUs (Intel Xeon).", "r²SCAN relaxation in a fixed cell, 5 runs (cell with vacuum): from 47 s (80 atoms, 3 k-points, 4 steps) to 5.0 min (100 atoms, 18 k-points, 4 steps) on 16 vCPUs (Intel Xeon), summing to 13 min.", "HSE06 single point (20 atoms, 36 k-points): 39 s on 32 vCPUs (AMD EPYC).", "r²SCAN single point with band energies, 2 runs: 13 s (20 atoms, 36 k-points, bands at 1 k-point) and 5.5 min (120 atoms, 8 k-points, bands at 11 k-points, cell with vacuum) on 16 vCPUs (Intel Xeon).", "r²SCAN single point with band energies (20 atoms, 24 k-points, bands at 1 k-point): 32 s on 4 vCPUs (Intel Xeon).", "HSE06 single point, 2 runs (cell with vacuum): 3.2 min (80 atoms, 2 k-points) and 15 min (60 atoms, 8 k-points) on 16 vCPUs (Intel Xeon).", "Together these used 44 vCPU-hours.", "These runs were for 11 cuts of its faces together."]}}